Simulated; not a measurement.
{"formula": "Co2Sn3", "space_group": "C2/c", "property": "Bader charges", "method": {"name": "r²SCAN, with Bader's analysis of the density", "program": "our DFT code", "known_error": "In our tests on over 100 crystals, our DFT code's and VASP's mean charges of an element differed by 0.01 e in the median, and by about 0.3 e at most, in perchlorates, where our DFT code's match a calculation with all the electrons."}, "notes": ["A Bader charge is not an oxidation state: in a salt it's usually smaller, and in an alloy it also counts how the atoms share the space.", "Our own script averages the atoms' charges, and gives any maximum of the density on a bond between two like atoms of a non-metal or metalloid to those atoms.", "Electrons between the atoms, as in an electride, count as an atom's unless the density has a maximum there.", "The values leave out spin–orbit coupling.", "The remaining notes are on the crystal's structure and ground state.", "r²SCAN puts the magnetic metals Cr, Fe and Co too low in energy beside many of their compounds, so one that has been made can seem unstable, most of all where that element is among its competing phases. r²SCAN puts grey tin, the reference for Sn, about 0.1 eV per atom too far below white tin, the metal (against the real difference in Mehl et al., arXiv:2010.07168). So a metal's formation energy can be about 0.1 eV too high for each Sn atom, as our fit to measured intermetallics also finds, with a wide scatter. That changes its energy above the hull only where elemental Sn is a competing phase.", "r²SCAN can give a metal moments that are too large, or that the real one lacks, and can choose the wrong order."], "values": {"mean_charges_e": {"Co": -0.43, "Sn": 0.28}, "mean_basin_volumes_Å3": {"Co": 14.4, "Sn": 22.0}}, "structure": {"cell": {"a": 11.416, "b": 5.625, "c": 7.057, "beta": 123.09}, "sites": [["Co", "8f", 0.0679, 0.2378, 0.4893], ["Sn", "4e", 0, 0.614, 0.25], ["Sn", "8f", 0.1842, 0.095, 0.2754]], "relaxed_in": "r²SCAN", "starting_structure": "a calculated one from the Alexandria database"}, "ground_state": {"method": "r²SCAN", "program": "our DFT code", "energy_above_hull_meV_per_atom": 138, "magnetic_order": "antiferromagnetic"}, "run_times": {"this_property": ["Our DFT code, r²SCAN single point with Bader charges (20 atoms, 240 k-points, spin-polarised): 2.8 min on 16 vCPUs (AMD EPYC)."]}}